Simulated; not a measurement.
{"title": "H₂O breaking the Si–N back bond of (*N)(*O)₂Si(OH), with a neighbouring group of the surface as the proton's relay, on amorphous Si₂N₂O with 1.7 NH₂, 3.4 OH and 3.4 NH per nm², at site 2", "sort": "cleavage of a back bond", "process": "chemical etching, by neutral molecules or atoms in a vacuum, with no ions, light or solvent", "equation": "(*N)(*O)₂Si(OH) + H₂O(g) → (*O)₂Si(OH)₂ + *NH", "notation": "A star marks an atom that is bound to the rest of the solid, a dot a dangling bond, and (g) one molecule or atom in the gas.", "surface": "amorphous Si₂N₂O with 1.7 NH₂, 3.4 OH and 3.4 NH per nm². On the reacting Si atom, OH took the place of NH₂. The values are those of this slab's site 2 alone, and a glass's other sites can differ widely, even with the same formula.", "molecules": ["H₂O, water"], "series": [{"series": "A molecule breaks one of a surface atom's bonds (the etchant: H₂O; the surface: amorphous Si₂N₂O with 1.7 NH₂, 3.4 OH and 3.4 NH per nm²; the site: 2; the bond: to *N (a back bond); the atom's end groups: (OH); the atom's bonds to the solid: 3)", "what_changes": "the proton's relay", "here": "a group of the surface"}, {"series": "A molecule breaks one of a surface atom's bonds (the etchant: H₂O; the proton's relay: a group of the surface; the surface: amorphous Si₂N₂O with 1.7 NH₂, 3.4 OH and 3.4 NH per nm²; the site: 2; the atom's end groups: (OH); the atom's bonds to the solid: 3; the kind of bond: one to the solid)", "what_changes": "the bond", "here": "to *N (a back bond)"}, {"series": "A molecule breaks one of a surface atom's bonds (the etchant: H₂O; the proton's relay: a group of the surface; the atom's end groups: (OH); the atom's bonds to the solid: 3; the kind of bond: one to the solid)", "what_changes": "the surface and its site, and where an atom has unlike bonds the one that breaks", "here": "amorphous Si₂N₂O with 1.7 NH₂, 3.4 OH and 3.4 NH per nm²; site 2; (*N)(*O)₂Si(OH); bond to *N (a back bond)"}, {"series": "A molecule breaks one of a surface atom's bonds (the etchant: H₂O; the proton's relay: a group of the surface; the surface: amorphous Si₂N₂O with 1.7 NH₂, 3.4 OH and 3.4 NH per nm²; the site: 2; the atom's end groups at first: (OH); the kind of bond: one to the solid; the earlier steps' gas: H₂O)", "what_changes": "the number of earlier steps on that atom, and where an atom has unlike bonds the one that breaks", "here": "0, (*N)(*O)₂Si(OH), bond to *N (a back bond)"}], "method": {"slab": "The slab was cut from a glass that learned NEP potentials quenched from the melt, and that r²SCAN+rVV10 relaxed to zero stress. Its lower part is held, and the cut bonds there are capped with H. The learned PET-MAD-S 1.6 annealed both the glass and the slab's top, and r²SCAN+rVV10 then chose among several forms. For this record DFT relaxed all but the 43 held atoms of the slab's 114 (Si₃₅N₃₇H₂₃O₁₉), in a periodic cell of 10.92 by 10.79 Å at 90° (1.18 nm²) that is 25 Å high. The cell's sides and the held atoms' places were set beforehand, with our DFT code, another plane-wave PAW code.", "dft": "Plane-wave PAW DFT in VASP 6.6.1, with a cutoff of 500 eV, the Γ point alone, Gaussian smearing of 0.01 eV and a dipole correction. Each gas is one molecule in a box, at the same cutoff. The PAW datasets are VASP's H_GW, N_GW_new, O_GW_new and Si, whose projectors are applied in real space on slabs. Structures were converged on r²SCAN+rVV10's own forces, to 0.03 eV/Å unless a doubt says otherwise, by our optimiser, in which a learned potential only chooses the next point. A few later relaxations took BFGS steps instead. Each energy is then a single point from a fresh start, with its total moment held at a whole number. Where a closed shell on a slab had orbitals that polarise easily, or a narrow gap, a start with opposed moments was tried too, and a triplet if that won, if the gap was narrow or, in r²SCAN+rVV10, if one atom had filled and empty levels close together. A molecule with a small gap was tried at other total moments. Other methods began from r²SCAN+rVV10's moments, and on a slab kept an open shell's total. The lowest state is given, and that search can miss a lower one. The values in HSE06-D3(BJ), rev-vdW-DF2 and RPBE are such single points on r²SCAN+rVV10's structures, and not those methods' own minima or saddles. RPBE has no dispersion term, so can put a state that dispersion binds, as it does a large adsorbed molecule, far too high. Short launches in RPBE start each run, seed its spins, and print the charges of r²SCAN+rVV10's orbitals, which they then hold still. Their energies and forces, of which VASP can warn, aren't used. HSE06's exact exchange is on VASP's coarser grid (PRECFOCK = Fast), which by an estimate puts about 1% of such cases off by 0.02 to 0.05 eV, or over 10% of a small value.", "search": "Paths were searched with the potential PET-MAD (PET-MAD-S 1.6, learned from r²SCAN without spin), with D3(BJ) added. From 2 choices of reacting atoms it relaxed 156 poses with the bonds half made, tried to climb from 9 of them to saddles, and drove the bonds from 16 other starts, and found 17 paths, repeats included. 4 of the lowest paths were then tried in DFT. The record gives one that runs downhill from the gas if there is one, and otherwise the lowest, preferring those without side reactions. Each saddle has a negative curvature in DFT, and was followed down on both sides. A lower path, or another reaction altogether, may exist. Any barrier between the gas and the path's start wasn't searched for in DFT. Beside those counts, a second search from 25 new starts, with another learned potential, offered DFT two further paths. The lowest product was also sought by a second search, from new starts. Paths were only sought at the bonds that have a relay nearby, but products at any of the site's like bonds. DFT also relaxed an adsorbed form that an earlier search had met on this surface, for this step or another. That gave the adsorbed complex.", "zero_point_terms": "They are harmonic, from the vibrations of 14 atoms at and around the reacting bonds, with all the others held. DFT's are from central differences of 0.03 Å, which soften the turning of an X–H, so that a free H₂'s or HF's reads up to about 200i cm⁻¹. "}, "known_errors": ["Where 17 saddles from the same search were set against experiments, mostly for small molecules on silicon and metals, r²SCAN+rVV10's energy from the gas was off by 0.38 eV on average (70% of their mean size), and too low in 16. Against seven measured activation energies of eliminations from silanes, halodisilanes and germanes in the gas, r²SCAN+rVV10 with zero-point terms was off by 0.18 eV on average (8%), and missed our mark on the changes between like reactions (0.28 eV off, or about 100% of their mean size). On those molecules ωB97M-V (7%) and CCSD(T) (5%) met our marks. The highest step of one atom's removal didn't predict the measured activation energies of eight whole etches of Si and SiO₂, and missed our mark. Three of those, all by halogens or their atoms, had a stage for which no path to a stable product was found, and the other five were off by 0.8 eV on average (about 80%). These checks, and any counts of repeated searches, are from calculations in our DFT code, another code. The quickest 26 of 28 steps that were searched afresh in both codes had the same sort of outcome, though in one a search found only a part of the path. Their r²SCAN+rVV10 barriers and other energies differed by a mean 0.018 eV (under 2%), and by at most 0.05 eV but for two reaction energies (0.13 and 0.28 eV), whose searches probably found different products. The other 2 weren't compared.", "In a random 44 steps with a whole barrier, a harder search from another seed moved that by a mean 0.04 eV (3%), and lowered no highest saddle by over 0.05 eV, but in two it found only a barrier 0.3 or 0.5 eV (5 or 48%) higher. Of eight with a partial or stray path, it lowered one by 1.05 eV (75% of those barriers' mean). Of 11 with no barrier, it gave a saddle in one. ", "Energies are electronic ones, extrapolated to no smearing, with no zero-point, thermal or entropy terms and no spin–orbit coupling. They hold for this slab and coverage, and the slab's size wasn't varied for this case."], "doubts": ["This is one patch of 1.2 nm² of one glass, whose sites differ from each other and from other patches'. Its top has tetrahedra that share an edge, which may be unusually reactive.", "Some of these results are doubtful; see the notes after them."], "reacting_bonds": {"mechanism_searched": "The reacting Si atom gains OH, and the N atom from which it parts gains H. The proton goes by way of a neighbouring group of the surface, which takes it and gives up one of its own.", "site_and_mechanism": "by a relay", "bonds_to_form": ["Si84–O115", "O111–H116", "N77–H112"], "bonds_to_break": ["O115–H116", "O111–H112", "Si84–N77"]}, "outcome": "Two saddles were found on the path.", "values": [{"quantity": "barrier", "definition": "The energy of saddle 1 less that of the adsorbed complex. It's the path's largest rise from a minimum to a later saddle. The path itself starts 0.49 eV above the latter, and no barrier between those two was calculated.", "eV": {"r²SCAN+rVV10": 1.28, "HSE06-D3(BJ)": 1.37, "rev-vdW-DF2": 1.19, "RPBE": 1.23}, "agreement": "The slab's 3 methods with dispersion span 0.18 eV, or 14% of r²SCAN+rVV10's value.", "zero_point_term_to_add_eV": {"r²SCAN+rVV10": -0.05}}, {"quantity": "saddle's energy from the gas", "definition": "The energy of saddle 1 less that of the reactants apart. It's negative where the saddle lies below the gas's level.", "eV": {"r²SCAN+rVV10": 0.27, "HSE06-D3(BJ)": 0.41, "rev-vdW-DF2": 0.25, "RPBE": 0.8}, "agreement": "The slab's 3 methods with dispersion agree on the sign, and span 0.16 eV, or 59% of r²SCAN+rVV10's value. RPBE, without dispersion, has the same sign as r²SCAN+rVV10.", "zero_point_term_to_add_eV": {"r²SCAN+rVV10": 0.09}}, {"quantity": "reverse barrier", "definition": "The energy of saddle 1 less that of the path's end. It's the largest such rise on the way back from the path's end.", "eV": {"r²SCAN+rVV10": 0.71, "HSE06-D3(BJ)": 0.74, "rev-vdW-DF2": 0.5, "RPBE": 0.37}, "agreement": "The slab's 3 methods with dispersion span 0.24 eV, or 34% of r²SCAN+rVV10's value.", "zero_point_term_to_add_eV": {"r²SCAN+rVV10": -0.05}}, {"quantity": "adsorption energy", "definition": "The energy of the adsorbed complex less that of the reactants apart. It's negative where the gas binds, before it reacts. Only places near the reacting sites were searched.", "eV": {"r²SCAN+rVV10": -1.01, "HSE06-D3(BJ)": -0.95, "rev-vdW-DF2": -0.95, "RPBE": -0.43}, "agreement": "The slab's 3 methods with dispersion agree on the sign, and span 0.06 eV, or 6% of r²SCAN+rVV10's value. RPBE, without dispersion, has the same sign as r²SCAN+rVV10.", "zero_point_term_to_add_eV": {"r²SCAN+rVV10": 0.14}}, {"quantity": "reaction energy", "definition": "The energy of the path's end less that of the reactants apart. It's negative where the step releases energy. The product is the minimum in which this path ends, and may not be the lowest.", "eV": {"r²SCAN+rVV10": -0.44, "HSE06-D3(BJ)": -0.33, "rev-vdW-DF2": -0.25, "RPBE": 0.43}, "agreement": "The slab's 3 methods with dispersion agree on the sign, and span 0.19 eV, or 43% of r²SCAN+rVV10's value. RPBE, without dispersion, has the opposite sign to r²SCAN+rVV10.", "zero_point_term_to_add_eV": {"r²SCAN+rVV10": 0.14}}, {"quantity": "reaction energy to the lowest product found", "definition": "The same equation's energy, to the lowest product found, which another step's search on this surface had reached, and DFT relaxed again here. No path to that product was calculated. This case's series take this value. In it N77 is bonded to H116, Si64 and Si72; Si84 is bonded to O113, O74, O115 and O78; O115 is bonded to H117 and Si84; H116 is bonded to N77. r²SCAN+rVV10 chose that product, and in RPBE the record's other one is lower.", "eV": {"r²SCAN+rVV10": -0.51, "HSE06-D3(BJ)": -0.42, "rev-vdW-DF2": -0.32}}], "rate_constants": {"about": "log₁₀ of rates in s⁻¹ over one saddle at one site, by harmonic transition-state theory. Each takes its method's energies, and r²SCAN+rVV10's quantum vibrations of the atoms that the zero-point terms cover, with those under 50 cm⁻¹ raised to that. The spread is that of the methods with dispersion. It isn't the whole error, since tunnelling, other paths, anharmonic motion and the other atoms' entropy are left out. None is given where a barrier is too low for the theory, or from a molecule that the method binds by under 3kT. They haven't been checked against measurements, and aren't rates of growth or etching.", "tables": [{"of": "From the gas over saddle 1. It's for a free site and an ideal gas at 1 Torr, and holds while adsorbed molecules mostly desorb again. None is given where they would mostly fill the site.", "rates": [{"celsius": 250, "log10_per_second": {"r²SCAN+rVV10": -1.9, "HSE06-D3(BJ)": -3.3, "rev-vdW-DF2": -1.7, "RPBE": -7.0}, "spread_in_decades": 1.6}, {"celsius": 600, "log10_per_second": {"r²SCAN+rVV10": -0.7, "HSE06-D3(BJ)": -1.5, "rev-vdW-DF2": -0.6, "RPBE": -3.8}, "spread_in_decades": 0.9}]}, {"of": "From the adsorbed complex over saddle 1. The molecule can desorb instead, so this doesn't rank gases by how readily they react.", "rates": [{"celsius": 25, "log10_per_second": {"r²SCAN+rVV10": -8.4, "HSE06-D3(BJ)": -9.9, "rev-vdW-DF2": -6.9, "RPBE": -7.6}, "spread_in_decades": 3.0}, {"celsius": 250, "log10_per_second": {"r²SCAN+rVV10": 0.5, "HSE06-D3(BJ)": -0.4, "rev-vdW-DF2": 1.3, "RPBE": 0.9}, "spread_in_decades": 1.7}, {"celsius": 600, "log10_per_second": {"r²SCAN+rVV10": 5.1, "HSE06-D3(BJ)": 4.6, "rev-vdW-DF2": 5.6, "RPBE": 5.4}, "spread_in_decades": 1.0}]}, {"of": "Backwards from the path's end over saddle 1.", "rates": [{"celsius": 25, "log10_per_second": {"r²SCAN+rVV10": 1.3, "HSE06-D3(BJ)": 0.8, "rev-vdW-DF2": 4.9, "RPBE": 7.1}, "spread_in_decades": 4.1}, {"celsius": 250, "log10_per_second": {"r²SCAN+rVV10": 6.1, "HSE06-D3(BJ)": 5.8, "rev-vdW-DF2": 8.1, "RPBE": 9.4}, "spread_in_decades": 2.3}, {"celsius": 600, "log10_per_second": {"r²SCAN+rVV10": 8.6, "HSE06-D3(BJ)": 8.4, "rev-vdW-DF2": 9.8, "RPBE": 10.5}, "spread_in_decades": 1.4}]}]}, "states": {"about": "All of these are r²SCAN+rVV10's, unless a key names another method. An atom's number is its place in the cell, and a bonded neighbour is any atom within about 1.3 times the sum of the covalent radii, which at a saddle can be a mere contact. Energies count from the surface before the step, with any arriving gas far away. An imaginary wavenumber is from DFT's curvature along a direction that the optimiser's model gave, so its size is roughly a lower limit. Stiff vibrations are the harmonic ones above 1300 cm⁻¹, of the atoms around the reacting bonds alone. A slab's gap and edges are those of the whole thin slab at its k-points, surface states and underside included, so they aren't the material's own. Where a molecule has no bound empty level, its LUMO is a state of its box. The dipole is the whole cell's, and is positive where its positive end is on top. Bader's charges are from VASP's smooth valence density, in basins that critic2 found, and in tests lay up to 0.23 e from those of our DFT code (about 6% of Si's, and 10% of H's). ", "in_order": [{"state": "the surface before the step", "is": "a minimum", "lengths_Å": {"N77–H112": 2.12, "O111–H112": 0.97, "Si84–N77": 1.71}, "stiff_vibrations_per_cm": [3633, 3844], "bonded_neighbours_Å": {"N77": "Si84 1.71, Si64 1.74, Si72 1.78", "Si84": "O78 1.62, O74 1.63, O113 1.63, N77 1.71", "O111": "H112 0.97, Si82 1.62", "H112": "O111 0.97"}, "bader_charges_e": {"N77": -2.32, "Si84": 3.21, "O111": -1.48, "H112": 0.66}, "gap_eV": {"r²SCAN+rVV10": 4.45, "HSE06-D3(BJ)": 5.24}, "band_edges_from_the_vacuum_eV": {"r²SCAN+rVV10": {"highest_filled": -5.75, "lowest_empty": -1.3}, "HSE06-D3(BJ)": {"highest_filled": -6.43, "lowest_empty": -1.19}}, "dipole_e_Å": -0.22}, {"state": "the arriving gas", "is": "a molecule of H₂O", "lengths_Å": {"O115–H116": 0.96}, "stiff_vibrations_per_cm": [1629, 3778, 3882], "bonded_neighbours_Å": {"O115": "H116 0.96, H117 0.96", "H116": "O115 0.96"}, "bader_charges_e": {"O115": -1.25, "H116": 0.62}, "homo_lumo_gap_eV": {"r²SCAN+rVV10": 7.19, "HSE06-D3(BJ)": 7.95}}, {"state": "the adsorbed complex", "is": "a minimum off the path, the lowest that was found with the gas whole, which may lie at another site", "energy_eV": -1.01, "lengths_Å": {"O115–H116": 0.98, "O115–H110": 1.66, "H116–O74": 1.81}, "stiff_vibrations_per_cm": [1696, 3507, 3524, 3608, 3672], "bonded_neighbours_Å": {"O74": "Si84 1.64, Si60 1.65", "H110": "O109 0.99", "O115": "H116 0.98, H117 0.98", "H116": "O115 0.98"}, "bader_charges_e": {"O74": -1.64, "H110": 0.7, "O115": -1.34, "H116": 0.66, "sum over the atoms from the gas": 0.01}, "gap_eV": {"r²SCAN+rVV10": 4.51, "HSE06-D3(BJ)": 5.29}, "dipole_e_Å": -0.44}, {"state": "the path's start", "is": "a minimum", "energy_eV": -0.52, "lengths_Å": {"Si84–O115": 3.42, "O111–H116": 2.08, "N77–H112": 2.08, "O115–H116": 0.97, "O111–H112": 0.97, "Si84–N77": 1.72}}, {"state": "saddle 1", "is": "a saddle", "energy_eV": 0.27, "lengths_Å": {"Si84–O115": 2.38, "O111–H116": 1.55, "N77–H112": 1.11, "O115–H116": 1.02, "O111–H112": 1.52, "Si84–N77": 1.8}, "angles_deg": {"H116–O115–Si84": 108, "N77–Si84–O115": 84, "O115–H116–O111": 162, "H112–O111–H116": 74, "O111–H112–N77": 163, "Si84–N77–H112": 111}, "stiff_vibrations_per_cm": [1430, 1666, 2007, 2772, 3780, 3790], "bonded_neighbours_Å": {"N77": "H112 1.11, Si84 1.80, Si64 1.83, Si72 1.86", "Si84": "O78 1.62, O113 1.65, O74 1.65, N77 1.80", "O111": "Si82 1.58", "H112": "N77 1.11", "O115": "H117 0.96, H116 1.02", "H116": "O115 1.02"}, "bader_charges_e": {"N77": -2.16, "Si84": 3.2, "O111": -1.52, "H112": 0.56, "O115": -1.34, "H116": 0.68, "sum over the atoms from the gas": -0.02}, "gap_eV": {"r²SCAN+rVV10": 4.48, "HSE06-D3(BJ)": 5.26}, "dipole_e_Å": -0.3}, {"state": "intermediate 1", "is": "a minimum", "energy_eV": -0.16, "lengths_Å": {"Si84–O115": 1.68, "O111–H116": 0.96, "N77–H112": 1.02, "O115–H116": 2.64, "O111–H112": 2.12, "Si84–N77": 2.17}}, {"state": "saddle 2", "is": "a saddle", "energy_eV": -0.14, "lengths_Å": {"Si84–O115": 1.66, "O111–H116": 0.96, "N77–H112": 1.02, "O115–H116": 3.02, "O111–H112": 2.14, "Si84–N77": 2.19}, "angles_deg": {"H116–O115–Si84": 112, "N77–Si84–O115": 81, "O115–H116–O111": 119, "H112–O111–H116": 80, "O111–H112–N77": 146, "Si84–N77–H112": 98}, "stiff_vibrations_per_cm": [3403, 3726, 3808, 3822], "bonded_neighbours_Å": {"N77": "H112 1.02, Si64 1.77, Si72 1.82, Si84 2.19", "Si84": "O74 1.64, O78 1.66, O115 1.66, O113 1.72, N77 2.19", "O111": "H116 0.96, Si82 1.64", "H112": "N77 1.02", "O115": "H117 0.96, Si84 1.66", "H116": "O111 0.96"}, "bader_charges_e": {"N77": -2.0, "Si84": 3.23, "O111": -1.46, "H112": 0.49, "O115": -1.43, "H116": 0.66, "sum over the atoms from the gas": -0.15}, "gap_eV": {"r²SCAN+rVV10": 4.46, "HSE06-D3(BJ)": 5.24}, "dipole_e_Å": -0.16}, {"state": "the path's end", "is": "a minimum", "energy_eV": -0.44, "lengths_Å": {"Si84–O115": 1.63, "O111–H116": 0.97, "N77–H112": 1.0, "O115–H116": 3.52, "O111–H112": 2.92, "Si84–N77": 3.07}, "stiff_vibrations_per_cm": [3470, 3595, 3637, 3830], "bonded_neighbours_Å": {"N77": "H112 1.00, Si64 1.71, Si72 1.72", "Si84": "O74 1.60, O113 1.62, O78 1.63, O115 1.63", "O111": "H116 0.97, Si82 1.62", "H112": "N77 1.00", "O115": "H117 0.96, Si84 1.63", "H116": "O111 0.97"}, "bader_charges_e": {"N77": -2.01, "Si84": 3.24, "O111": -1.48, "H112": 0.47, "O115": -1.45, "H116": 0.66, "sum over the atoms from the gas": -0.13}, "gap_eV": {"r²SCAN+rVV10": 4.47, "HSE06-D3(BJ)": 5.27}, "dipole_e_Å": -0.28}]}, "structures": {"about": "Positions in Å of the reacting groups and the atoms that hold them, with the vacuum along +z. The minima and saddles are r²SCAN+rVV10's. The slab is periodic in its plane, so two bonded atoms may be printed a cell apart.", "the path's start": "Si64 3.67 3.38 13.59; Si72 3.25 1.13 14.41; O74 6.60 1.03 14.68; N77 4.36 2.44 14.88; O78 6.81 3.73 14.91; Si82 2.24 5.03 15.45; Si84 6.01 2.39 15.35; O111 2.84 4.17 16.71; H112 3.32 3.38 16.42; O113 6.21 2.28 16.98; O115 5.57 5.02 17.50; H116 4.61 5.04 17.39; H117 5.76 4.08 17.63", "saddle 1": "Si64 3.65 3.40 13.59; Si72 3.20 1.10 14.41; O74 6.51 1.13 14.61; N77 4.29 2.47 15.02; O78 6.88 3.69 14.88; Si82 2.26 4.98 15.50; Si84 6.03 2.44 15.49; O111 2.88 4.02 16.58; H112 3.68 2.99 15.80; O113 6.39 1.90 17.00; O115 5.38 4.18 16.98; H116 4.37 4.27 16.94; H117 5.55 3.71 17.81", "saddle 2": "Si64 3.71 3.37 13.66; Si72 3.24 1.08 14.39; O74 6.54 1.01 14.60; N77 4.38 2.38 14.97; O78 6.67 3.83 14.97; Si82 2.21 5.03 15.50; Si84 6.48 2.31 15.59; O111 2.68 4.13 16.78; H112 3.97 2.71 15.85; O113 8.09 2.03 16.13; O115 5.76 2.34 17.09; H116 3.50 4.34 17.23; H117 6.39 2.05 17.76", "the path's end": "Si64 3.67 3.35 13.66; Si72 3.22 1.07 14.39; O74 6.64 1.11 14.60; N77 4.13 2.40 15.00; O78 6.82 3.83 15.01; Si82 2.23 5.03 15.48; Si84 7.15 2.32 15.52; O111 2.75 4.21 16.78; H112 4.83 2.45 15.72; O113 8.76 2.26 15.74; O115 6.44 2.22 16.99; H116 3.14 3.35 16.54; H117 6.38 1.34 17.38"}, "notes_on_the_results": {"doubts": ["The path's start lies 0.49 eV above the adsorbed complex. No path up to it was converged, so a higher saddle may lie there.", "Another proposed path, which might be lower, came to nothing in DFT. The path has a hump, at which no saddle was found."]}, "run_times": ["relaxations with the learned potential PET-MAD and D3(BJ) (114 atoms): 132 s on 8 vCPUs (AMD EPYC).", "r²SCAN+rVV10 relaxation in VASP, with the learned potential PET-MAD choosing the steps, 15 runs (114 to 117 atoms): 181 to 744 s each on 32 vCPUs (AMD EPYC, Intel Xeon).", "r²SCAN+rVV10 single point in VASP, after a rough start in RPBE, 21 runs (114 to 117 atoms): 184 to 575 s each on 32 vCPUs (AMD EPYC, Intel Xeon).", "search for the lowest product with the learned potential PET-MAD and D3(BJ), 2 runs (117 atoms): 518 to 1,174 s each on 16 vCPUs (AMD EPYC, Intel Xeon).", "search for the step's paths with the learned potential PET-MAD and D3(BJ) (117 atoms): 4,107 s on 16 vCPUs (AMD EPYC).", "starts for a second search with the learned potential PET-MAD and D3(BJ) (117 atoms): 522 s on 8 vCPUs (AMD EPYC).", "searches for saddles and their ends with a learned potential, and not DFT (117 atoms): 136 s on one shared H100.", "single points on a second search's paths with the learned potential PET-MAD and D3(BJ) (117 atoms): 148 s on 4 vCPUs (Intel Xeon).", "r²SCAN+rVV10 relaxation of a molecule in VASP, with the learned potential PET-MAD choosing the steps (3 atoms): 79 s on 8 vCPUs (AMD EPYC).", "r²SCAN+rVV10 single point of a molecule in VASP, after a rough start in RPBE (3 atoms): 91 s on 8 vCPUs (AMD EPYC).", "r²SCAN+rVV10 search for saddles and their ends in VASP, with the learned potential PET-MAD choosing the steps (117 atoms): 32,676 s on 32 vCPUs (AMD EPYC).", "first guesses at the step's saddles with the learned potential PET-MAD and D3(BJ) (117 atoms): 320 s on 16 vCPUs (AMD EPYC).", "relaxations with a learned potential, and not DFT (117 atoms): 59 s on one shared H100.", "checks of the proposed structures with the learned potential PET-MAD and D3(BJ) (117 atoms): 28 s on 8 vCPUs (Intel Xeon).", "r²SCAN+rVV10 relaxation in VASP, by BFGS steps (117 atoms): 1,295 s on 32 vCPUs (AMD EPYC).", "rev-vdW-DF2 single point in VASP, after a rough start in RPBE, 6 runs (114 to 117 atoms): 108 to 260 s each on 16 vCPUs (AMD EPYC, Intel Xeon).", "RPBE single point in VASP, after a rough start in RPBE, 6 runs (114 to 117 atoms): 122 to 183 s each on 16 vCPUs (AMD EPYC, Intel Xeon).", "HSE06-D3(BJ) single point in VASP, after a rough start in RPBE, 6 runs (114 to 117 atoms): 228 to 339 s each on 32 vCPUs (AMD EPYC, Intel Xeon).", "rev-vdW-DF2 single point of a molecule in VASP, after a rough start in RPBE (3 atoms): 38 s on 8 vCPUs (Intel Xeon).", "RPBE single point of a molecule in VASP, after a rough start in RPBE (3 atoms): 19 s on 8 vCPUs (Intel Xeon).", "HSE06-D3(BJ) single point of a molecule in VASP, after a rough start in RPBE (3 atoms): 25 s on 8 vCPUs (Intel Xeon).", "r²SCAN+rVV10 force constants by finite differences in VASP, 5 runs (114 to 117 atoms): 3,696 to 6,073 s each on 32 vCPUs (AMD EPYC).", "r²SCAN+rVV10 force constants by finite differences in VASP (3 atoms): 425 s on 8 vCPUs (Intel Xeon)."]}